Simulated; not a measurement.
{"formula": "LaCrSbO6", "space_group": "Cc", "property": "magnetic ground state among collinear orders", "method": {"name": "r²SCAN+U (U = 1 eV on Cr)", "program": "dft", "known_error": "On oxides and halides with a U in our tests, it told rightly whether a magnet has a net moment or is an antiferromagnet in 158 of 184, missed measured ordered moments by 0.3 μB on average, and gave an order to 10 of 11 that really have none. Its competing phases and elements may have used one too. Put on one zero, their energies agreed within 0.13 meV per atom in nine of ten, but about one magnetic run in fifty ended in another state."}, "notes": ["The moments are spins alone, and a site's is that within a sphere whose radius is about 0.4 of its atom's shortest bond.", "A label such as O3 counts that element's sites, in the structure's order.", "The values with spin–orbit coupling rest on a further run, with no atom moved and the spins started along c. All the others leave it out.", "In our tests on oxides, the gap in r²SCAN with a U missed measured ones by 0.5 eV on average, and was about as often too wide as too narrow.", "With a U, an order of the d orbitals can distort a crystal far more than it really does."], "caution": "Some of these results are doubtful; see the notes after them.", "values": {"magnetic_order": "antiferromagnetic", "kind_of_order_is_decided_in_this_method": true, "net_moment_μB_per_formula_unit": 0.0, "site_moments_μB": {"Cr": [1.69, -1.69], "O3": [0.06, -0.06], "O6": [0.06, -0.06]}, "with_spin_orbit": {"sizes_of_spin_moments_μB": {"Cr": 1.68}}, "without_it_on_the_same_k_points": {"sizes_of_spin_moments_μB": {"Cr": 1.69}}, "list_of_orders": [{"order": "the ground state's order (spins opposed in none of the Cr–Cr pairs at 5.13 Å, all at 5.18 Å, half at 5.98 Å and all at 6.03 Å)", "energy_meV_per_magnetic_atom": -1.2}, {"order": "spins opposed in all of the Cr–Cr pairs at 5.13 Å, half at 5.18 Å, half at 5.98 Å and half at 6.03 Å", "energy_meV_per_magnetic_atom": -1.1}, {"order": "spins opposed in none of the Cr–Cr pairs at 5.13 Å, all at 5.18 Å, half at 5.98 Å and half at 6.03 Å", "energy_meV_per_magnetic_atom": -0.9}, {"order": "spins opposed in none of the Cr–Cr pairs at 5.13 Å, all at 5.18 Å, half at 5.98 Å and none at 6.03 Å", "energy_meV_per_magnetic_atom": -0.6}, {"order": "parallel spins", "energy_meV_per_magnetic_atom": 0}]}, "structure": {"cell": {"a": 5.131, "b": 8.992, "c": 10.411, "beta": 90.74}, "sites": [["La", "4a", 0, 0.0049, 0], ["Cr", "4a", 0.0004, 0.3355, 0.2501], ["Sb", "4a", 0.0109, 0.3356, 0.75], ["O", "4a", 0.1355, 0.4978, 0.1439], ["O", "4a", 0.1896, 0.1875, 0.1474], ["O", "4a", 0.2118, 0.1878, 0.6447], ["O", "4a", 0.322, 0.3127, 0.3525], ["O", "4a", 0.3288, 0.3145, 0.8561], ["O", "4a", 0.3933, 0.0109, 0.8548]], "relaxed_in": "r²SCAN+U (U = 1 eV on Cr)", "starting_structure": "a calculated one from the Alexandria database"}, "ground_state": {"method": "r²SCAN+U", "program": "dft", "energy_above_hull_meV_per_atom": 22}, "notes_on_the_results": {"notes": ["By their coarse meshes of k-points, the list's energies can be several meV off.", "The crystal's relaxation began in space group P-31c with 18 atoms in the primitive cell, and didn't keep that symmetry.", "Learned potentials relaxed some other structures of this formula and put them higher, and DFT didn't calculate them, so one may still be lower.", "Spins are parallel out to 5.13 Å, and opposed in all of the Cr–Cr pairs at 5.18 Å and in half at 5.98 Å. The spins form alternating (100) layers, 2.6 Å apart.", "This is the lowest state found from 12 collinear starts. The list's distances and energies, per Cr, are from rougher runs with fewer k-points, on the structure relaxed from parallel spins. With the two compared states relaxed and with the full k-points, this state lies 1.3 meV per Cr below parallel spins. The list leaves out further states, from +0.4 up.", "The electrons with a U may settle in several states, and this is the lowest that a search found in this cell. The orbitals with a U have less symmetry than the starting structure, and the atoms were free to follow. A run that starts from free atoms' orbitals, with high parallel spins, ends instead in another insulating state. That lies 10 meV per atom above the lowest state that a search of the orbitals finds, with both on a starting guess that a learned potential had relaxed and DFT hadn't."]}}